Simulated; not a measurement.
{"formula": "TlSbP2S6", "space_group": "P2_1", "property": "lattice thermal conductivity", "of": {"temperature_K": 600}, "method": {"name": "the phonons' Boltzmann equation with three-phonon, four-phonon and isotope scattering, and wave-like tunnelling between branches, on forces from r²SCAN+rVV10", "program": "The DFT code, phono3py 4.13 and FourPhonon 1.3, with our own scripts for the force constants", "known_error": "In our tests near 300 K, some in PBEsol, crystals that were too anharmonic for this method or had imaginary modes came out at 0.3 to 4 times the measured value."}, "notes": ["The crystal is taken as perfectly ordered, and any mixing of its elements on one kind of site, as in a solid solution, would usually lower the conductivity, and greatly if their masses differ widely.", "Wavevectors q are in the reciprocal axes of the conventional cell.", "The vibrations are calculated without spin–orbit coupling, which can shift them with such heavy atoms.", "The remaining notes are on the crystal's structure and ground state.", "The gap in r²SCAN+rVV10 is typically 20 to 30% too narrow, by our tests."], "caution": "Some of these results are doubtful; see the notes after them.", "values": {"conductivity_W_per_m_K": null}, "structure": {"cell": {"a": 6.592, "b": 7.667, "c": 9.597, "beta": 91.13}, "sites": [["Tl", "2a", 0.1898, 0, 0.006], ["Sb", "2a", 0.3159, 0.7119, 0.4834], ["P", "2a", 0.1939, 0.2917, 0.3259], ["P", "2a", 0.3002, 0.5106, 0.1916], ["S", "2a", 0.0707, 0.7062, 0.7529], ["S", "2a", 0.0897, 0.6964, 0.2291], ["S", "2a", 0.1683, 0.4069, 0.5206], ["S", "2a", 0.3309, 0.4247, 0.0003], ["S", "2a", 0.4123, 0.1014, 0.3245], ["S", "2a", 0.441, 0.0863, 0.6991]], "relaxed_in": "r²SCAN+rVV10", "starting_structure": "a calculated one from the Materials Project"}, "ground_state": {"method": "r²SCAN+rVV10", "program": "dft", "energy_above_hull_meV_per_atom": 0, "magnetic_order": "none"}, "notes_on_the_results": {"notes": ["The conductivity isn't settled, since at 600 K the calculated widths of its phonons are on average 8.9% of their frequencies, and we trust this perturbation theory only up to 8%. The fitted force constants give no imaginary phonon.", "The solution itself came to 0.38 W/(m K), as a mean over directions. That and the figures below may be far off, and count as no values. In our tests, crystals that were too anharmonic mostly came out at 0.4 to 0.9 times their measured conductivities, but CuI at 4 times. The force constants were fitted to the forces in 142 randomly displaced supercells, with Born charges found by perturbation theory with r²SCAN.", "By direction, the solution came to 0.38 W/(m K) along a, 0.35 along b and 0.40 along c, and its principal values are 0.32, 0.35 and 0.46. The lowest lies 41° from a.", "The heat capacity is 1.64 MJ/(m³ K). In displacements as large as classical thermal motion's, the cubic forces are 23% of the harmonic ones. The strongest bonds set that figure, which says little of a loosely held atom. Over all the modes, most of which carry little heat, the phonons' widths are on average 8.9% of their frequencies. Four-phonon collisions make 24% of the scattering of those that carry the heat.", "Half of the heat is carried by phonons below 19 cm⁻¹, and nine tenths below 57, in a spectrum that reaches 665 and whose widest gap runs from 438 to 508. Half is carried by free paths of over 15 nm, in modes that hold 0.25% of the heat capacity. Half is carried by phonons that are faster than 1.6 km/s, and half by those that live longer than 6.6 ps. These medians follow whichever modes still carry the heat, so more scattering can raise them.", "By frequency, in steps of 20 cm⁻¹ from zero, the shares of the heat are 52, 34, 5, 2, 1, 1 and 1%, with 5% above 140. By branch, counted from the lowest at each wavevector, the first 6 carry 30, 28, 25, 1, 0 and 0%, and the other 54 together 15%.", "These are the 8 modes with the largest shares of the heat on this mesh of 315 wavevectors, each with its number of equivalent wavevectors, its frequency, speed and lifetime, and their joint share: branch 3 at q = (1/9, 0, 0), ×2, 17 cm⁻¹, 3.0 km/s, 15 ps, 5.9%; branch 3 at q = (0, 0, 1/5), ×2, 20 cm⁻¹, 2.7 km/s, 8.8 ps, 3.9%; branch 3 at q = (0, 1/7, 0), ×2, 15 cm⁻¹, 2.2 km/s, 15 ps, 3.9%; branch 3 at q = (1/9, 1/7, 0), ×4, 24 cm⁻¹, 2.5 km/s, 6.5 ps, 3.4%; branch 1 at q = (0, 1/7, 0), ×2, 9 cm⁻¹, 1.5 km/s, 30 ps, 3.3%; branch 2 at q = (0, 0, 1/5), ×2, 15 cm⁻¹, 2.0 km/s, 14 ps, 3.2%; branch 2 at q = (1/9, 1/7, 0), ×4, 17 cm⁻¹, 1.9 km/s, 10 ps, 3.2%; branch 1 at q = (1/9, 0, 0), ×2, 9 cm⁻¹, 1.6 km/s, 27 ps, 3.2%. The modes nearest Γ also stand for the longer waves that the mesh misses, so their shares, and those of the lowest frequencies, depend on the mesh. The four-phonon rates are sampled at random, so the lifetime and share of a mode that is scattered mostly that way can be far off.", "It would be 18% higher without four-phonon scattering, the same with one isotope of each element, and the same by relaxation times. Tunnelling between modes gives 49% of it, or 0.18 W/(m K), which is left out of the shares of the heat above. Our own correction for the longest sound waves, which phono3py's mesh samples poorly, gives 11% of the conductivity. In grains of 100 nm, whose walls scatter every phonon, it is 0.35 W/(m K), or 92% as much. That includes 0.18 W/(m K) of tunnelling, which was calculated again with the walls' scattering added to the modes' widths. Of the heat in those grains, tunnelling aside, half is carried below 20 cm⁻¹ and nine tenths below 65, and the lowest three branches carry 81%. With tunnelling, the conductivity within such a grain is 0.35 W/(m K) along a, 0.32 along b and 0.36 along c. Tunnelling isn't calculated again for the mean values without four-phonon scattering and with one isotope of each element, but is held at 0.18 W/(m K).", "By the fitted force constants, the lowest optical mode at Γ is 36 cm⁻¹, with 71% of its kinetic energy on Tl, 14% on S and 12% on Sb; and the lowest mode of the waves that double the cell, at q = (0, 1/2, 1/2), is 25 cm⁻¹, with 65% of its kinetic energy on Tl, 19% on S and 10% on Sb. Under 40 cm⁻¹ the fit can be off by tens of cm⁻¹, and can hide a weak instability. A mode can be low because its atoms are heavy, so these shares needn't show which atom is held most loosely.", "At 600 K its phonons are strongly damped. Heat then also shifts their frequencies, which is left out, and can change the value by a third or more.", "A separate calculation of its harmonic spectrum, by frozen waves, found no imaginary mode at its own wavevectors."]}, "run_times": {"this_property": ["Drawing of randomly displaced supercells: 3 s on 4 vCPUs (AMD EPYC).", "r²SCAN+rVV10 single point, 146 runs: from 7 s (60 atoms, 2×2×2 k-mesh) to 56 s (100 atoms, 2×2×2 k-mesh) on 16 vCPUs, summing to 42 min.", "r²SCAN DFPT permittivity and Born charges with their ground state (20 atoms, 36 k-points, further k-points of its own for the field's response): 11 min on 4 vCPUs (AMD EPYC 7R43).", "phono3py and FourPhonon, phonon Boltzmann transport with three-phonon scattering and randomly sampled four-phonon processes, after a fit of force constants to given forces (20 atoms, 315 three-phonon q-points): 12 min on 16 vCPUs (Intel Xeon).", "Together these used 15 vCPU-hours."]}}